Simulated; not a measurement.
{"formula": "InGa3N4", "space_group": "Cm", "property": "surface energy and band edges", "of": {"face": "(1 0 0)", "terminations": ["half a plane of Ga, with N at 1.84 Å beneath it as cut", "half a plane of Ga, with Ga at 0.09 Å and N at 0.58 Å beneath it as cut"]}, "method": {"name": "r²SCAN on a slab", "program": "dft"}, "notes": ["The cut leaves half of one plane on each side, and a face that ends in a whole plane can have very different values.", "The cut breaks 16.2 Ga–N (1.93 to 2.02 Å) bonds per nm², for the two new faces together.", "The slab's two sides differ, so its energy and stress are their means, and any pair of numbers is in the order of the terminations.", "The slab is bare and stoichiometric. A learned potential (PET-OMat) chose its cut.", "The remaining notes are on the crystal's structure and ground state.", "The gap in r²SCAN is typically 20 to 30% too narrow, by our tests."], "caution": "Some of these results are doubtful; see the notes after them.", "values": {"mean_surface_energy_J_per_m2": null, "ionisation_energy_eV": null, "electron_affinity_eV": null}, "structure": {"cell": {"a": 12.063, "b": 3.266, "c": 5.681, "beta": 117.8}, "sites": [["In", "2a", 0, 0, 0], ["Ga", "2a", 0.2459, 0, 0.5812], ["Ga", "2a", 0.4981, 0, 0.5038], ["Ga", "2a", 0.7542, 0, 0.0913], ["N", "2a", 0.1994, 0, 0.1997], ["N", "2a", 0.4265, 0, 0.7427], ["N", "2a", 0.6864, 0, 0.6925], ["N", "2a", 0.9374, 0, 0.2919]], "relaxed_in": "r²SCAN", "starting_structure": "an ordered model of a disordered alloy, made by putting other elements into a structure from the Materials Project or the Crystallography Open Database and relaxing it with the learned potential PET-OMat", "slab": {"atoms": 64, "thickness_A": 21.3, "surface_cell": {"a": 5.68, "b": 6.53, "gamma": 90.0}}}, "ground_state": {"method": "r²SCAN", "program": "dft", "energy_above_hull_meV_per_atom": 55, "magnetic_order": "none"}, "notes_on_the_results": {"notes": ["As cut, the slab has an electric field inside, from a polar cut or from charge that passes between its sides, and it wasn't relaxed. Another termination of this face needn't have one. Such a field tilts a slab's levels, and makes its energy depend on its thickness. So its figures are unreliable, and none is given as a value."], "on_the_method": {"known_error": "None applies, since it gives no value."}}, "run_times": {"this_property": ["The learned potential PET-OMat, first guess at the structure, which DFT may not use (8 atoms): 11 s on 4 vCPUs (AMD EPYC).", "The learned potential PET-OMat, screening and relaxations of candidate slabs, 4 runs (at most 128 atoms): from 47 s (1 face) to 4.1 min (14 faces) on 16 vCPUs, summing to 6.7 min.", "r²SCAN relaxation in a fixed cell, 7 runs (cell with vacuum): from 17 s (32 atoms, 9 k-points, 5 steps) to 74 s (32 atoms, 72 k-points, 5 steps) on 16 vCPUs (AMD EPYC), summing to 4.2 min.", "r²SCAN single point, 20 runs: from 15 s (24 atoms, 28 k-points, cell with vacuum) to 2.2 min (64 atoms, 90 k-points, cell with vacuum) on 16 vCPUs (AMD EPYC), summing to 16 min.", "r²SCAN single point, 6 runs: from 9 s (8 atoms, 120 k-points) to 19 s (16 atoms, 80 k-points) on 4 vCPUs (AMD EPYC), summing to 72 s.", "r²SCAN single point with band energies, 2 runs (cell with vacuum): 41 s (48 atoms, 16 k-points, bands at 20 k-points) and 2.2 min (88 atoms, 8 k-points, bands at 22 k-points) on 16 vCPUs (AMD EPYC).", "r²SCAN single point with band energies, 2 runs (8 atoms, bands at 1 k-point): 6 s (80 k-points) and 9 s (225 k-points) on 4 vCPUs (AMD EPYC).", "HSE06 single point with band energies (8 atoms, 225 k-points, bands at 1 k-point): 13 s on 16 vCPUs (AMD EPYC).", "HSE06 single point, 3 runs (cell with vacuum): from 3.9 min (32 atoms, 4 k-points) to 13 min (56 atoms, 6 k-points) on 16 vCPUs (AMD EPYC), summing to 26 min.", "Together these used 15 vCPU-hours.", "These runs were for 6 cuts of its faces together."]}}